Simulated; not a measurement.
{"formula": "CaSnO3", "space_group": "Pnma", "property": "the elastic constants, and the bulk, shear and Young's moduli, in a hybrid", "method": {"name": "small strains in a hybrid, starting from the crystal as relaxed in PBE0", "program": "dft", "run_in": "PBE0", "as_run": ["The DFT code strained the relaxed crystal in PBE0. Its stresses are corrected for a coarse k-mesh by runs of r²SCAN."], "in_general": "The crystal is strained slightly along each independent direction, in the hybrid that relaxed it and its own magnetic order. Each cell's atoms are relaxed on a coarse k-mesh, and r²SCAN's change of stress on a fine one corrects for that, except in a magnetic or correlated insulator, or where a strain nearly closes r²SCAN's gap. The moduli are Hill's means at 0 K. The DFT code relaxes the crystal and each strained cell's atoms, and gives the stresses. Our own scripts combine them and fit the constants."}, "notes": ["The DFT code strained the relaxed crystal in PBE0. Its stresses are corrected for a coarse k-mesh by runs of r²SCAN."], "values": {"bulk_modulus_in_GPa": 168, "shear_modulus_in_GPa": 91, "Young's_modulus_in_GPa": 230}, "structure": {"cell": {"a": 5.672, "b": 7.887, "c": 5.509}, "sites": [["Ca", "4c", 0.052, 0.25, 0.4863], ["Sn", "4a", 0, 0, 0], ["O", "4c", 0.4616, 0.25, 0.6023], ["O", "8d", 0.2019, 0.5537, 0.6987]], "relaxed_in": "PBE0", "starting_structure": "a measured one from the Crystallography Open Database"}, "notes_on_the_results": {"notes": ["Elastic constants in GPa (atoms relaxed under strains of about 1%, x along a and y in the plane of a and b): C₁₁ = 307, C₁₂ = 104, C₁₃ = 120, C₂₂ = 287, C₂₃ = 102, C₃₃ = 272, C₄₄ = 82.7, C₅₅ = 91.2, C₆₆ = 100.", "A polycrystal, by Hill's mean: bulk modulus 168 GPa, shear modulus 90.6 GPa, Young's modulus 230 GPa, Poisson's ratio 0.27.", "Held at PBE0's lattice and not its own, and with its atoms relaxed, r²SCAN gives a bulk modulus of 169 GPa and a shear modulus of 89.6 GPa."]}, "run_times": {"this_calculation": ["r²SCAN relaxation in a fixed cell for the elastic constants, 7 runs (20 atoms, 72 k-points): from 8 s to 23 s (both of those: 3 steps) on 16 vCPUs, summing to 82 s.", "PBE0 relaxation in a fixed cell for the elastic constants, 6 runs (20 atoms, 18 k-points): from 13 s to 38 s (both of those: 2 steps) on 16 vCPUs, summing to 2.3 min.", "r²SCAN single point for the elastic constants, 12 runs (20 atoms): from 11 s (18 k-points) to 22 s (72 k-points) on 4 vCPUs, summing to 3.3 min.", "Together these used 72 vCPU-minutes."]}}